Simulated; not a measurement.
{"formula": "Ca2RuGa3", "space_group": "P6_3/mmc", "property": "Bader charges", "method": {"name": "r²SCAN, with Bader's analysis of the density", "program": "our DFT code", "known_error": "In our tests on over 100 crystals, our DFT code's and VASP's mean charges of an element differed by 0.01 e in the median, and by about 0.3 e at most, in perchlorates, where our DFT code's match a calculation with all the electrons."}, "notes": ["A Bader charge is not an oxidation state: in a salt it's usually smaller, and in an alloy it also counts how the atoms share the space.", "Our own script averages the atoms' charges, and gives any maximum of the density on a bond between two like atoms of a non-metal or metalloid to those atoms.", "Electrons between the atoms, as in an electride, count as an atom's unless the density has a maximum there."], "values": {"mean_charges_e": {"Ca": 1.31, "Ru": -1.16, "Ga": -0.48}, "mean_basin_volumes_Å3": {"Ca": 13.8, "Ru": 24.3, "Ga": 21.0}}, "structure": {"cell": {"a": 5.535, "c": 8.666}, "sites": [["Ca", "4f", "1/3", "2/3", 0.0502], ["Ru", "2a", 0, 0, 0], ["Ga", "6h", 0.8407, 0.6814, 0.25]], "relaxed_in": "r²SCAN", "starting_structure": "a calculated one from the Open Quantum Materials Database"}, "ground_state": {"method": "r²SCAN", "program": "our DFT code", "energy_above_hull_meV_per_atom": 0, "magnetic_order": "none"}, "run_times": {"this_property": ["Our DFT code, r²SCAN single point with Bader charges (12 atoms, 486 k-points): 30 s on 4 vCPUs (AMD EPYC)."]}}